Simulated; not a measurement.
{"what": "One Xe atom of 14.3 eV hits bare Pt(111), at 45° from the normal, as an ion from a plasma would", "aimed_at": "point 20 of an evenly scattered sequence, travelling at 358° from the x axis", "series": "Other records change one of the energy, the projectile, the angle, the aim and the surface.", "method": "Born–Oppenheimer dynamics on r²SCAN forces from plane-wave PAW DFT in VASP, at a cutoff of 400 eV, with the PAW files Pt and Xe_GW, the Γ point, Gaussian smearing of 0.2 eV and no dipole correction. Our script moved the atoms by velocity Verlet, with a varying time step. The slab was relaxed in r²SCAN, to forces of 0.02 eV/Å, and starts at rest, with no thermal or zero-point motion. The Xe arrives as a neutral atom with 14.3 eV far from the surface, and stands for an ion that has been neutralised on its way in. The atoms at the slab's back are on weak springs, with friction and a mass of at least 16 daltons, so that they take up the shock as a deep solid would. Atoms over 5.5 Å to the side of the first contact have a weaker friction, which takes up what would have spread sideways, unless the projectile has touched them or they're off their sites. Spin-polarised states are tried as atoms come loose, but only for H and for those with two or more unpaired electrons when free, and not always for fast ones, which can be taken out from 1 Å beyond a bond's length. If a trial's state is lower, and the atom or group that gains the moment is loose, that gets the difference back as motion, having been pulled back by too high a state. Otherwise the difference is lost. Whatever comes clear of the slab is taken out of the cell, and its energy is corrected for the rest of its way by calculating it and the slab apart. The run ends 60 fs after the last atom had 1 eV or was on its way out, or at a limit of time or steps. It goes on for up to 510 fs after the hardest collision while a halogen, or a projectile heavier than He, is driven in and most of the energy is potential, since it may then rebound. If a bond has changed, an atom other than H is over 2 Å from its place, or the slab has gained or lost an atom, it's then relaxed with its back held, which is a sudden quench.", "surface": "The slab was cut from the bulk crystal, with 5 atomic layers. The lowest 2 are held at the bulk's places. For this impact it was repeated sideways, to 2.33 times the area. The cell is Pt₁₄₀, over 187 Å², and 9.0 Å thick. Here only 28 atoms count as its back, and the rest are free.", "known_errors": "This is one trajectory, and no yield or mean. The first collision changes smoothly with the aim and the energy, but what leaves and what damage stays can change wholly with a shift of a few tenths of an Å, as a real surface's vibrations would bring. The surface is undamaged, where one under a plasma is soon disordered. The electrons stay in their ground state, so an ion's neutralisation energy and any heating of the electrons are left out. The usual cells' sizes and frictions were tested with the learned potential NEP89 and a ZBL repulsion, on 780 impacts of Ar at 25 to 75 eV on 13 surfaces, against cells of about 800 to 1,500 atoms, which for the amorphous ones were wider but no deeper. The projectile's fate was the same in 97%, and the energy that it kept differed by a mean 0.4% of the impact's. Where either cell lost an atom off its top, both lost as many in about 70%. The counts of broken bonds differed by 28% of their mean. In r²SCAN this method passed our check against measured scattering and trapping of noble gases on Pt and W, which doesn't test damage or sputtering. For Xe of 4 to 14 eV on Pt(111), the 89 of 96 trajectories that left at the measured angles lost a mean 47% of their energy, against 53% measured at 800 K (Rettner, Barker and Bethune, Phys. Rev. Lett. 67, 2183 (1991), read off a later replot). Their mean error was 11% of the loss, and 34% of its larger changes, of which 94% had the right sign. That met the mark that we had set beforehand. Of He atoms of 8, 15 and 25 eV on W(100), in a narrower cell of 64 atoms with the c(2×2) reconstruction, 0 of 32, 4 of 32, 9 of 32 weren't reflected, which a thin slab and a short run overstate, against 1%, 6%, 20% measured (van Gorkum and Kornelsen, Radiat. Eff. 52, 25 (1980)). That met the mark that we had set beforehand.", "depths": "Depths count down from the host's top, which is the highest atom of its own elements in the slab at rest, outside any loose molecule, and are negative above that. Bonds are judged by distance.", "first_atoms_near_the_line_of_flight_in_r²SCAN": [{"atom": "Pt", "depth_Å": 0.0, "off_the_line_by_Å": 0.88, "bonded_to": "9 Pt", "its_shortest_bond_Å": 2.77, "Bader_charge_e": -0.05}, {"atom": "Pt", "depth_Å": 0.0, "off_the_line_by_Å": 1.29, "bonded_to": "9 Pt", "its_shortest_bond_Å": 2.77, "Bader_charge_e": -0.05}, {"atom": "Pt", "depth_Å": 2.33, "off_the_line_by_Å": 1.35, "bonded_to": "12 Pt", "its_shortest_bond_Å": 2.77, "Bader_charge_e": 0.04}, {"atom": "Pt", "depth_Å": 2.33, "off_the_line_by_Å": 0.89, "bonded_to": "12 Pt", "its_shortest_bond_Å": 2.77, "Bader_charge_e": 0.04}], "outcome_in_r²SCAN": "The Xe is reflected, and keeps 6.10 eV (42.6% of its energy). Nothing else leaves within 314 fs. No bond is left broken or new.", "the_trajectory_in_r²SCAN": {"fs": 314, "steps": 79, "the_projectile's_greatest_depth_Å": -1.67, "its_closest_approaches_Å": {"Pt": 1.96}, "what_came_clear": [{"what": "Xe", "through": "the top", "clear_after_fs": 254, "kinetic_energy_far_away_eV": 6.1, "degrees_from_the_normal": 53, "turned_by_degrees": 85, "cost_of_the_rest_of_its_way_when_taken_out_eV": 0.05}], "greatest_kinetic_energy_of_one_of_the_slab's_atoms_eV": {"Pt": {"in_the_trajectory": 5.86, "from_a_head-on_collision_of_two_free_atoms": 13.75}}, "where_the_energy_is_at_the_end_eV": {"the_motion_of_all_that_left": 6.1, "the_motion_of_all_that_stayed": 2.58, "potential_energy": 3.37, "taken_up_by_friction": 2.24, "lost_by_the_total's_error": 0.0}, "some_steps": {"columns": ["fs", "the projectile's depth, Å", "its kinetic energy, eV", "its nearest atom, Å", "the slab's kinetic energy, eV", "the potential energy, eV"], "rows": [[1.3, -4.23, 14.37, "Pt 4.42", 0.0, -0.07], [16.5, -3.73, 14.41, "Pt 3.87", 0.0, -0.11], [30.6, -3.27, 14.41, "Pt 3.41", 0.0, -0.11], [44.8, -2.81, 14.25, "Pt 3.01", 0.0, 0.05], [59.1, -2.35, 13.66, "Pt 2.73", 0.01, 0.63], [73.9, -1.92, 11.28, "Pt 2.20", 0.14, 2.85], [88.2, -1.68, 4.85, "Pt 1.96", 2.6, 6.9], [96.3, -1.69, 4.4, "Pt 2.10", 5.38, 4.45], [142.2, -2.39, 6.12, "Pt 3.02", 4.44, 3.72], [185.2, -3.18, 6.26, "Pt 3.38", 3.36, 4.57], [206.6, -3.58, 6.22, "Pt 3.73", 3.07, 4.75], [249.8, -4.38, 6.15, "Pt 4.67", 2.46, 4.49], [295.7, null, null, null, 2.33, 3.92]]}}, "the_hardest_collision": {"about": "The step with the greatest force on the projectile, before anything had left. Its potential energy counts from the slab at rest and the projectile far away, and is a single point in each method on r²SCAN's structures. ", "fs": 88.2, "depth_Å": -1.68, "nearest_atom": "Pt", "distance_Å": 1.96, "r²SCAN_force_eV_per_Å": 27.0, "the_projectile's_kinetic_energy_eV": 4.85, "potential_energy_eV": {"r²SCAN": 6.91, "r²SCAN+rVV10": 6.56, "PBEsol": 6.21, "RPBE": 7.86}, "the_methods'_spread": "1.65 eV, which is 12% of the impact's energy"}, "starting_structure": {"about": "36 atoms at and beneath the first contact, relaxed in r²SCAN. All places are in Cartesian Å, with x and y from the aim, and z from the host's top. The line of flight crosses x = y = 0 at z = 2.00.", "cell": [[14.422, 2.776, 0.0], [-9.615, 11.102, 0.0], [0.0, 0.0, 23.0]], "atoms": ["Pt -1.39 -0.91 0.00", "Pt -1.39 1.87 0.00", "Pt -3.80 0.48 0.00", "Pt 1.01 -2.30 0.00", "Pt -3.80 3.25 0.00", "Pt 3.41 1.87 0.00", "Pt 1.01 -5.07 0.00", "Pt 1.01 0.48 0.00", "Pt -3.80 -2.30 0.00", "Pt -1.39 -3.68 0.00", "Pt 1.01 3.25 0.00", "Pt 3.42 -0.91 0.00", "Pt -1.39 4.64 0.00", "Pt -6.20 -0.91 0.00", "Pt -6.20 1.87 0.00", "Pt -2.19 0.48 -2.33", "Pt 0.21 -0.91 -2.33", "Pt 0.21 1.87 -2.33", "Pt -2.19 -2.29 -2.33", "Pt -2.19 3.26 -2.33", "Pt -4.59 -0.91 -2.33", "Pt 2.62 0.48 -2.33", "Pt 0.21 -3.68 -2.33", "Pt -4.60 1.87 -2.33", "Pt 2.61 -2.29 -2.33", "Pt 0.21 4.65 -2.33", "Pt 2.62 3.26 -2.33", "Pt -4.60 -3.68 -2.33", "Pt -2.19 -5.07 -2.33", "Pt -0.59 0.48 -4.62", "Pt -2.99 -0.90 -4.62", "Pt -0.59 -2.29 -4.62", "Pt -2.99 1.87 -4.62", "Pt 1.81 -0.90 -4.62", "Pt -0.59 3.26 -4.62", "Pt 1.81 1.87 -4.62"]}, "run_times": ["r²SCAN relaxation in VASP (140 atoms): 4,048 s on 32 vCPUs (AMD EPYC).", "single points of a free atom or molecule in VASP, in several spin states (r²SCAN) (1 atoms): 139 s on 16 vCPUs (AMD EPYC).", "a leg of a r²SCAN trajectory in VASP, 2 runs (141 atoms): 2,417 to 12,177 s each on 32 vCPUs (AMD EPYC).", "single points in VASP (r²SCAN, r²SCAN+rVV10, PBEsol, RPBE), 2 runs (140 to 141 atoms): 1,139 to 1,350 s each on 32 vCPUs (AMD EPYC, Intel Xeon).", "single points of a free atom or molecule in VASP, in several spin states (r²SCAN, r²SCAN+rVV10, PBEsol, RPBE) (1 atoms): 111 s on 16 vCPUs (AMD EPYC).", "r²SCAN relaxation in VASP, after an impact (140 atoms): 3,674 s on 32 vCPUs (Intel Xeon).", "r²SCAN single point in VASP, with Bader's charges by critic2 (140 atoms): 1,088 s on 32 vCPUs (Intel Xeon)."]}